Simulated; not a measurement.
{"formula": "Ga2SiSe", "space_group": "I-42d", "property": "point defect", "of": {"defect": "interstitial Si"}, "method": {"name": "HSE06 supercell at one k-point, with the atoms held where r²SCAN left them after a search in PBEsol, and corrected for its size", "program": "VASP 6.6.1, with our DFT code for the band gap and the permittivities, and pydefect 0.10.1 for the correction"}, "notes": ["Charges from +4 to −2 were calculated, in a supercell of 48 atoms whose images lie 10.7 Å apart. There, at one mean-value k-point, away from Γ, VASP relaxed 39 defect structures with PBEsol, and then, with r²SCAN, the best at each charge that the defect held. A relaxation stops, often at its first step in the second functional, once it is predicted to gain under 4 meV more in the first or 8 meV in the second, and that gain is counted. One that runs out of steps may have up to 50 meV left. The size correction (after Kumagai and Oba) uses a static permittivity of 14.1 to 14.6 by axis.", "VASP then ran HSE06 on six of the defect's structures and on the perfect cell, with the atoms held. Those are the states that were stable in r²SCAN or might become so, and the hybrid hasn't tested any other charge. The valence-band top is the perfect cell's highest level, moved by r²SCAN's step from its k-point to the true top, and the gap of 1.8 eV is HSE06's by our DFT code.", "Each charge's spin was chosen at a k-point that splits degenerate levels, and in PBEsol unless another came close there, so a higher one may be the true one. Only its likeliest places were calculated, so a lower one may have been missed. Only the nearest neighbours are listed, so longer bonds may be left out.", "The remaining notes are on the crystal's structure and ground state.", "The gap in r²SCAN is typically 20 to 30% too narrow, by our tests."], "caution": "Some of these results are doubtful; see the notes after them.", "structure": {"cell": {"a": 5.679, "c": 11.481}, "sites": [["Ga", "8d", 0.2233, 0.25, 0.125], ["Si", "4a", 0, 0, 0], ["Se", "4b", 0, 0, 0.5]], "relaxed_in": "r²SCAN", "starting_structure": "a calculated one from the Alexandria database"}, "values": {"host_band_gap_eV": 1.75, "stable_charges": [2, 1, 0, -2], "further_charges_may_be_stable": true, "transition_levels": [{"charges": "+2/+1", "above_valence_band_eV": 0.61, "below_conduction_band_eV": 1.15}, {"charges": "+1/0", "above_valence_band_eV": 0.79, "below_conduction_band_eV": 0.97}, {"charges": "0/-2", "above_valence_band_eV": 1.35, "below_conduction_band_eV": 0.41}]}, "ground_state": {"method": "r²SCAN", "program": "our DFT code", "energy_above_hull_meV_per_atom": 37, "magnetic_order": "none"}, "notes_on_the_results": {"notes": ["As the Fermi level rises through the gap, the defect's charge goes from +2 to +1, then 0, then −2. (+2/+1) lies 0.61 eV above the valence-band top and 1.15 eV below the conduction-band bottom. (+1/0) lies 0.79 eV above the valence-band top and 0.97 eV below the conduction-band bottom. (0/−2) lies 1.35 eV above the valence-band top and 0.41 eV below the conduction-band bottom. It takes more than one electron at once, but there the charge −1 lies 0.01 eV higher, so near that a negative U isn't shown.", "Counting from the valence-band top, the study from r²SCAN's energies, in the same gap, has (+2/+1) at 0.50 eV; (+1/0) at 0.72 eV; (0/−1) at 1.19 eV; (−1/−2) at 1.26 eV.", "At a charge of +2, it has 2 Si at 2.42 Å, 2 Se at 2.56 to 2.59 Å and 1 Ga at 2.74 Å. At a charge of +1, with one unpaired electron and 42% of the atoms' spin on one Si and two Ga, it has 1 Se at 2.37 Å, 2 Ga at 2.43 to 2.79 Å and 2 Si at 2.54 to 2.58 Å, and one Se atom has moved 1.0 Å away from it. At a charge of 0, it has 1 Se at 2.37 Å, 2 Ga at 2.41 to 2.77 Å and 2 Si at 2.50 to 2.60 Å, and one Se atom has moved 1.0 Å away from it. At a charge of −2, it has 1 Se at 2.26 Å and 3 Ga at 2.33 to 2.39 Å, and one Se atom has moved 1.7 Å away from it.", "The charge +1 is stable by only 0.09 eV, which is within this method's error, so it may not be stable at all."], "on_the_method": {"known_error": "This sort of defect wasn't checked systematically, but donors' levels deeper than 0.1 eV were 0.3 eV from measured ones on average, and anion vacancies' 0.5 eV."}}, "run_times": {"this_property": ["Our DFT code, r²SCAN single point (8 atoms, 75 k-points): 6 s on 4 vCPUs (AMD EPYC).", "Our DFT code, HSE06 single point with band energies (8 atoms, 75 k-points, bands at 2 k-points): 37 s on 16 vCPUs (AMD EPYC).", "Our DFT code, r²SCAN single point with band energies (8 atoms, 5×5×5 k-mesh, bands at 4 k-points): 9 s on 4 vCPUs (AMD EPYC).", "Our DFT code, r²SCAN DFPT Γ-point phonons, permittivity and Born charges with their ground state (8 atoms, 147 k-points, further k-points of its own for the field's response): 42 s on 16 vCPUs (AMD EPYC).", "pydefect, finite-size charge corrections, 41 runs: 2 to 3 s each on 4 vCPUs, summing to 83 s.", "Its runs, timed or not, include those on the perfect crystal, and the semilocal search for the defect's structures."]}}